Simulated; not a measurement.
{"formula": "Ce4Pu3O12", "space_group": "P-1", "property": "magnetic ground state among collinear orders", "method": {"name": "r²SCAN+U (U = 1 eV on Ce)", "program": "dft", "known_error": "On oxides and halides of Ce and uranium we have tested it on only two measured magnets, which are too few to give its error."}, "notes": ["The moments are spins alone, and a site's is that within a sphere whose radius is about 0.4 of its atom's shortest bond.", "A label such as Ce1 counts that element's sites, in the structure's order.", "The values with spin–orbit coupling rest on a further run, with no atom moved and the spins started along c. All the others leave it out. A small change in Ce's spin doesn't show that the coupling matters little.", "The polarisation is averaged over about 0.1 eV.", "A partly filled 5f shell has several states in r²SCAN, and a calculation can end in one that is up to 0.1 eV per atom above the lowest, with another gap and another ranking of the magnetic orders.", "The moments on plutonium are the spins alone, without the orbital moment, which opposes the spin and is usually as large or larger. The real moments on plutonium, and their order, may be quite different, or they may vanish.", "The electrons with a U may settle in several states, and this is the lowest that a search found in this cell. The moment on Ce is the spin alone, without the orbital moment, which opposes the spin and is usually larger."], "caution": "Some of these results are doubtful; see the notes after them.", "structure": {"cell": {"a": 6.745, "b": 6.761, "c": 6.752, "alpha": 99.22, "beta": 99.17, "gamma": 99.68}, "sites": [["Ce", "2i", 0.1391, 0.3009, 0.6014], ["Ce", "2i", 0.2986, 0.6036, 0.1384], ["Pu", "1a", 0, 0, 0], ["Pu", "2i", 0.3982, 0.8624, 0.699], ["O", "2i", 0.0645, 0.3161, 0.9339], ["O", "2i", 0.0682, 0.9305, 0.6868], ["O", "2i", 0.1831, 0.5938, 0.4426], ["O", "2i", 0.3228, 0.9398, 0.0695], ["O", "2i", 0.419, 0.5743, 0.8197], ["O", "2i", 0.4364, 0.1691, 0.5822]], "relaxed_in": "r²SCAN+U (U = 1 eV on Ce)", "starting_structure": "a guess, made by putting other elements into another crystal's structure, and relaxing or resizing it with learned potentials"}, "values": {"magnetic_order": "ferromagnetic", "kind_of_order_is_decided_in_this_method": false, "net_moment_μB_per_formula_unit": 16.0, "magnetisation_T": 0.63, "site_moments_μB": {"Ce1": 0.75, "Ce2": 0.74, "Pu1": 3.67, "Pu2": 3.83, "O2": -0.05, "O4": -0.04}, "spin_polarisation_at_fermi_level_percent": 100, "whole_band_gap_of_the_insulating_spin_eV": 4.2, "with_spin_orbit": {"sizes_of_spin_moments_μB": {"Ce": 0.75, "Pu": {"from": 3.47, "to": 3.64}}, "net_spin_moment_μB_per_formula_unit": 15.48}, "without_it_on_the_same_k_points": {"sizes_of_spin_moments_μB": {"Ce": 0.75, "Pu": {"from": 3.67, "to": 3.83}}, "net_spin_moment_μB_per_formula_unit": 16.0}, "list_of_orders": [{"order": "parallel spins", "energy_meV_per_magnetic_atom": 0}, {"order": "spins opposed in none of the Pu1–Pu2 pairs at 3.77 Å, none of the Pu2–Pu2 pairs at 3.81 Å, none at 4.10 Å, all at 5.69 Å and half of the Ce1–Ce2 pairs at 3.76 Å", "energy_meV_per_magnetic_atom": 2.5}, {"order": "spins opposed in none of the Pu1–Pu2 pairs at 3.77 Å, all of the Pu2–Pu2 pairs at 3.81 Å, none at 4.10 Å, all at 5.69 Å and none of the Ce1–Ce2 pairs at 3.76 Å", "energy_meV_per_magnetic_atom": 3.1}, {"order": "spins opposed in all of the Pu1–Pu2 pairs at 3.77 Å, none of the Pu2–Pu2 pairs at 3.81 Å, none at 4.10 Å, none at 5.69 Å and none of the Ce1–Ce2 pairs at 3.76 Å", "energy_meV_per_magnetic_atom": 12.8}, {"order": "Ce opposed to Pu", "energy_meV_per_magnetic_atom": 15.8}]}, "ground_state": {"method": "r²SCAN+U", "program": "dft", "energy_above_hull_meV_per_atom": 0}, "notes_on_the_results": {"notes": ["By their coarse meshes of k-points, the list's energies can be several meV off.", "The magnetic order is undecided, since the lowest states are too close to rank with confidence. One of them has opposed spins and no net moment, and the values are for another.", "This is the lowest state found from 44 collinear starts. The list's distances and energies, per Ce or Pu atom, are from rougher runs with fewer k-points, on the structure relaxed from parallel spins. With the full k-points, and relaxed only where that promised a gain, the best other state lies 2.5 meV per Ce or Pu atom higher. The list leaves out further states, from +4.6 up.", "It is a half-metal, with its gap in the minority spin. r²SCAN puts the filled 5f levels of plutonium too high and the empty ones too low, which can close a gap, and then makes its magnetic order and spin polarisation unreliable. Such salts are usually insulators, so the real crystal may well have a gap."]}}